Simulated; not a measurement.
{"formula": "MgCoF6", "space_group": "R-3", "property": "magnetic ordering temperature, exchange couplings and magnons", "method": {"name": "r²SCAN+U (U = 2.3 eV on Co) fit to collinear orders' energies, with a classical Monte Carlo", "program": "The DFT code and UppASD 6.0.2", "known_error": "On oxides and fluorides with a U it was mostly too low, and came within a quarter of the measured ordering temperature for 7 of 9 in our first test but only 1 of 11 in a second, where it gave 0.1 to 2 times the measured one, and it was far too high for a ferromagnetic iodide."}, "notes": ["These values belong to the calculated collinear order, which may well not be the real one, and another order would have others.", "The couplings are from the energies of collinear orders, with the relaxed crystal held. 20 runs were made, in cells of up to 32 atoms. The k-meshes have 25 to 60 points.", "The model leaves out anisotropy, which can hold a collinear order against a small gain.", "The Curie–Weiss temperature is much rougher than an ordering temperature, and can have the wrong sign where couplings compete.", "A coupling's neighbours are the number of such pairs that an atom of its first site has, on average.", "With the same couplings, quantum spins S would have mean-field and Curie–Weiss temperatures (S + 1)/S times as large as these classical ones.", "With a U the couplings and magnons may still be too strong. Classical spins order too low, which can hide that in the temperature.", "The remaining notes are on the crystal's structure and ground state.", "In our tests on five chlorides and bromides, the gap in r²SCAN with a U was up to 1.5 eV too narrow. We have tested no fluoride, whose gap may be several eV too narrow.", "r²SCAN+U can choose the wrong magnetic order, or give one to a crystal that really has none."], "caution": "Some of these results are doubtful; see the notes after them.", "structure": {"cell": {"a": 4.889, "c": 12.969}, "sites": [["Mg", "3a", 0, 0, 0], ["Co", "3b", 0, 0, 0.5], ["F", "18f", 0.0223, 0.382, 0.2456]], "relaxed_in": "r²SCAN+U (U = 2.3 eV on Co)", "starting_structure": "a calculated one from the Materials Project"}, "values": {"neel_temperature_K": null, "mean_field_temperature_K": null, "curie_weiss_temperature_K": -2.3, "model_keeps_the_order": false, "magnon_bandwidth_meV": null, "mean_spins_with_what_they_induce_μB": {"Co": 1.0}, "chief_couplings": [{"pair": "Co–Co", "distance_Å": 4.89, "neighbours": 6, "spins": "67% opposed", "J_meV": -0.07}, {"pair": "Co–Co", "distance_Å": 5.16, "neighbours": 6, "spins": "67% opposed", "J_meV": -0.03}, {"pair": "Co–Co", "distance_Å": 7.11, "neighbours": 6, "spins": "parallel", "J_meV": 0.0}]}, "ground_state": {"method": "r²SCAN+U", "program": "dft", "energy_above_hull_meV_per_atom": 0, "magnetic_order": "antiferromagnetic", "kind_of_order_is_decided_in_this_method": false}, "notes_on_the_results": {"notes": ["They are fitted to E = −Σ J e·e over pairs of unit vectors, so a positive J favours parallel spins. There are 7 couplings, out to 9.1 Å, which take in those of longer bonds. Of the couplings, 4 are too small to tell from none, and taken as none. The fit misses the energies by 0.00 meV per spin, where those energies span 0.39 meV per spin.", "All of one atom's couplings add up to: Co +0.17 meV. In such a sum each counts as positive where it favours this order. In the model, parallel spins lie 0.39 meV per spin above this order, with the structure held.", "Cooled in UppASD, the model ends in a spiral or canted state, 0.02 meV per spin below this order. That gain is 20.8% of the cooled state's energy. In that state the Co–Co pairs at 4.89 Å that are parallel in this order have a mean cosine of −0.31, and the Co–Co pairs at 4.89 Å that are opposed in this order have a mean cosine of −0.57.", "In a classical Monte Carlo (UppASD) the cooled state orders at 0.28 K, against 0.85 K in mean field. Since that state isn't the collinear order that was calculated, neither of its temperatures is given as a value. Many other orders have almost the same energy, and the order in which the simulated sample began may only be frozen in, so the Monte Carlo's figure is an upper bound.", "The remaining notes are on the crystal's structure and ground state.", "The magnetic order is undecided, since the lowest states are too close to rank with confidence.", "The gap depends on the order: in r²SCAN+U and on the same k-points, another state, with a net moment of 1.0 μB per formula unit, has a gap that is 0.16 eV narrower."]}, "run_times": {"this_property": ["r²SCAN+U single point, 16 runs (spin-polarised): from 8 s (16 atoms, 60 k-points) to 18 s (32 atoms, 36 k-points) on 16 vCPUs (AMD EPYC), summing to 3.4 min.", "r²SCAN+U single point, 4 runs (spin-polarised): from 11 s (16 atoms, 50 k-points) to 18 s (32 atoms, 25 k-points) on 4 vCPUs (AMD EPYC), summing to 55 s.", "UppASD, classical Heisenberg Monte Carlo temperature scan with the model's ground state (2 spins and 18 couplings per cell, supercells of some thousands of spins): 24 s on 16 vCPUs (Intel Xeon).", "Together these used 65 vCPU-minutes."]}}